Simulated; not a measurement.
{"formula": "Na2PbOsO6", "space_group": "C2/m", "property": "a calculation that gave no result", "of": {"calculation": "an absorption spectrum with spin–orbit coupling", "settings": {"gap": "HSE06", "wavelength": 589, "thickness": 500}}, "method": {"name": "an absorption spectrum with spin–orbit coupling, for the crystal as relaxed in r²SCAN", "program": "dft"}, "notes": ["The remaining notes are on the crystal's structure and ground state.", "The ground state's two gaps alone don't show whether spin–orbit coupling has inverted the bands."], "caution": "The crystal's structure or ground state is in some doubt; see the notes after the results.", "structure": {"cell": {"a": 9.723, "b": 5.822, "c": 5.753, "beta": 123.3}, "sites": [["Na", "4i", 0.246, 0, 0.7143], ["Pb", "2a", 0, 0, 0], ["Os", "2d", 0, 0.5, 0.5], ["O", "4i", 0.2977, 0, 0.1597], ["O", "8j", 0.0764, 0.2759, 0.37]], "relaxed_in": "r²SCAN", "starting_structure": "a calculated one from the Alexandria database"}, "ground_state": {"method": "r²SCAN", "program": "dft", "energy_above_hull_meV_per_atom": 71, "magnetic_order": "none"}, "notes_on_the_results": {"notes": ["With spin–orbit coupling r²SCAN's bands have no gap, against 0.07 eV without it, and a metal's spectrum with the coupling hasn't been set up here.", "The remaining notes are on the crystal's structure and ground state.", "In r²SCAN, a gap as narrow as this crystal's is often half the real one, or less."]}, "run_times": {"this_calculation": ["r²SCAN single point (10 atoms, 4×4×4 k-mesh): 8 s on 4 vCPUs (Intel Xeon).", "r²SCAN+SOC single point with band energies (10 atoms, 5×5×5 k-mesh, with a search for the band edges over many further k-points): 18 s on 16 vCPUs (Intel Xeon).", "Together these used 5.3 vCPU-minutes."]}}